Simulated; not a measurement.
{"formula": "WFe4Pt", "space_group": "F-43m", "property": "Bader charges", "method": {"name": "r²SCAN, with Bader's analysis of the density", "program": "our DFT code", "known_error": "In our tests on over 100 crystals, our DFT code's and VASP's mean charges of an element differed by 0.01 e in the median, and by about 0.3 e at most, in perchlorates, where our DFT code's match a calculation with all the electrons."}, "notes": ["A Bader charge is not an oxidation state: in a salt it's usually smaller, and in an alloy it also counts how the atoms share the space.", "Our own script averages the atoms' charges, and gives any maximum of the density on a bond between two like atoms of a non-metal or metalloid to those atoms.", "Electrons between the atoms, as in an electride, count as an atom's unless the density has a maximum there.", "The values leave out spin–orbit coupling.", "The remaining notes are on the crystal's structure and ground state.", "r²SCAN puts the magnetic metals Cr, Fe and Co too low in energy beside many of their compounds, so one that has been made can seem unstable, most of all where that element is among its competing phases.", "The magnetic orders were compared without spin–orbit coupling, which is strong on W, and can change which is lowest.", "r²SCAN can give a metal moments that are too large, or that the real one lacks, and can choose the wrong order."], "structure": {"cell": {"a": 6.724}, "sites": [["W", "4a", 0, 0, 0], ["Fe", "16e", 0.6258, 0.6258, 0.6258], ["Pt", "4c", 0.25, 0.25, 0.25]], "relaxed_in": "r²SCAN", "starting_structure": "a calculated one from the Alexandria database"}, "values": {"mean_charges_e": {"W": 0.63, "Fe": 0.1, "Pt": -1.02}, "mean_basin_volumes_Å3": {"W": 15.4, "Fe": 10.5, "Pt": 18.5}}, "ground_state": {"method": "r²SCAN", "program": "our DFT code", "energy_above_hull_meV_per_atom": 148, "magnetic_order": "ferrimagnetic"}, "run_times": {"this_property": ["Our DFT code, r²SCAN single point with Bader charges (6 atoms, 11×11×11 k-mesh, spin-polarised): 51 s on 4 vCPUs (AMD EPYC)."]}}